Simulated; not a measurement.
{"formula": "LiNpCl6", "space_group": "R-3", "property": "band gap", "method": {"name": "HSE06, without phonons or spin–orbit coupling", "program": "dft", "known_error": "We have no test on such magnets, and in our tests on four magnetic dioxides of actinides HSE06 missed the measured gap by 0.3 eV on average."}, "notes": ["The least direct gap is taken within one spin.", "HSE06's band edges were sought on its k-mesh, at points where the ground state's bands lie at or near their edges, and where its own levels pointed to a narrower gap. So a place that symmetry doesn't fix is usually taken from those bands, and is only rough.", "Spin–orbit coupling, which is left out, splits a partly filled f shell, and may change this gap markedly.", "Coordinates of k are in the reciprocal axes of the conventional cell.", "The remaining notes are on the crystal's structure and ground state.", "A partly filled 5f shell has several states in r²SCAN, and a calculation can end in one that is up to 0.1 eV per atom above the lowest, with another gap and another ranking of the magnetic orders.", "The ground state's moments on neptunium are the spins alone, without the orbital moments that spin–orbit coupling brings. The real moments on neptunium, and their order, may be quite different, or they may vanish.", "r²SCAN puts the filled 5f levels of neptunium too high and the empty ones too low, so the real gap may be much wider than r²SCAN's, as it was by 1.5 to 2 eV in our tests of three dioxides.", "r²SCAN+rVV10 can choose the wrong magnetic order, or give one to a crystal that really has none."], "caution": "The crystal's structure or ground state is in some doubt; see the notes after the results.", "values": {"band_gap_eV": 2.55, "gap_type": "indirect", "valence_top_at": "near k = (0.62, −0.29, 0.07)", "conduction_bottom_at": "zone-boundary point k = (0.5, 0, 0.5)", "least_direct_gap_eV": 2.59, "least_direct_gap_at": "near k = (0.39, 0.21, 0.52)", "band_gap_with_spin_orbit_eV": null}, "structure": {"cell": {"a": 6.283, "c": 17.631}, "sites": [["Li", "3a", 0, 0, 0], ["Np", "3b", 0, 0, 0.5], ["Cl", "18f", 0.007, 0.3428, 0.2504]], "relaxed_in": "r²SCAN+rVV10", "starting_structure": "a calculated one from the Open Quantum Materials Database"}, "ground_state": {"method": "r²SCAN+rVV10", "program": "dft", "energy_above_hull_meV_per_atom": 19, "band_gap_eV": 1.01, "band_gap_with_spin_orbit_eV": 0.74, "magnetic_order": "ferromagnetic", "kind_of_order_is_decided_in_this_method": false}, "notes_on_the_results": {"notes": ["Both edges belong to the majority spin.", "HSE06 with spin–orbit coupling isn't set up here for magnets. The change that the coupling makes in r²SCAN+rVV10 would leave a gap of 2.28 eV, but what it does to this partly filled shell there needn't hold in HSE06.", "The remaining notes are on the crystal's structure and ground state.", "The magnetic order is undecided, since the lowest states are too close to rank with confidence.", "The gap depends on the order: in r²SCAN+rVV10 and on the same k-points, another state, with opposed spins and no net moment, has a gap that is 0.05 eV wider.", "A run with spin–orbit coupling can settle in several states, so it was started both afresh and from the saved density of a run without the coupling. The start from the density gives the values with the coupling, since it ended 179 meV per Np atom below the fresh start, which had a gap of 0.09 eV. These starts can't rule out a still lower state. Each run that read the density was on the DFT code, and its time includes a repeat of the run that saved it."]}, "run_times": {"this_property": ["HSE06 single point with band energies, 2 runs (8 atoms, 50 k-points, bands at 5 k-points, spin-polarised): 2.3 to 6.7 min each on 16 vCPUs (Intel Xeon).", "PBEsol+U single point, 2 runs (8 atoms, 16 k-points, spin-polarised): 7 to 9 s each on 4 vCPUs (Intel Xeon).", "PBEsol+U search for the lowest filling of the orbitals (8 atoms, 16 k-points, spin-polarised, light settings): 2.5 min on 4 vCPUs (Intel Xeon).", "Together these used 2.6 vCPU-hours."]}}